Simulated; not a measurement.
{"formula": "La2Cr2Si2C", "space_group": "I4/mmm", "property": "magnetic ground state among collinear orders", "method": {"name": "r²SCAN+rVV10", "program": "dft", "known_error": "On metals of V to Ni other than oxides and halides in our tests, it told rightly whether a magnet has a net moment or is an antiferromagnet in 82 of 96, made strong magnets' net moments 14% too large on average, and gave moments to 13 of 22 that have no magnetic order. Its competing phases and elements may have used any of our builds. Put on one zero, their energies agreed within 0.13 meV per atom in nine of ten, but about one magnetic run in fifty ended in another state."}, "notes": ["The moments are spins alone, and a site's is that within a sphere whose radius is about 0.4 of its atom's shortest bond.", "Moments that are too large can reverse the polarisation's sign, as they do in iron.", "r²SCAN puts the magnetic metals Cr, Fe and Co too low in energy beside many of their compounds, so one that has been made can seem unstable, most of all where that element is among its competing phases.", "In our tests, without rVV10, r²SCAN made most magnetic metals' net moments too large, a few by over half. A weak moment can be several times too large, and even a large one may not be real."], "caution": "Some of these results are doubtful; see the notes after them.", "values": {"magnetic_order": "ferromagnetic", "kind_of_order_is_decided_in_this_method": true, "net_moment_μB_per_formula_unit": 2.13, "magnetisation_T": 0.19, "site_moments_μB": {"La": -0.14, "Cr": 1.55, "Si": -0.09, "C": -0.24}, "spin_polarisation_at_fermi_level_percent": -41, "list_of_orders": [{"order": "parallel spins", "energy_meV_per_magnetic_atom": 0}, {"order": "spins opposed in none of the Cr–Cr pairs at 2.83 Å, none of the other Cr–Cr pairs at 4.00 Å and half of the Cr–Cr pairs at 8.09 Å", "energy_meV_per_magnetic_atom": 33}, {"order": "spins opposed in none of the Cr–Cr pairs at 2.83 Å, none of the other Cr–Cr pairs at 4.00 Å and all of the Cr–Cr pairs at 8.09 Å", "energy_meV_per_magnetic_atom": 57}, {"order": "spins opposed in all of the Cr–Cr pairs at 2.83 Å, none of the other Cr–Cr pairs at 4.00 Å and none of the Cr–Cr pairs at 8.09 Å", "energy_meV_per_magnetic_atom": 101}]}, "structure": {"cell": {"a": 4.002, "c": 16.175}, "sites": [["La", "4e", 0, 0, 0.1669], ["Cr", "4c", 0, 0.5, 0], ["Si", "4e", 0, 0, 0.4043], ["C", "2a", 0, 0, 0]], "relaxed_in": "r²SCAN+rVV10", "starting_structure": "a calculated one from the Alexandria database"}, "ground_state": {"method": "r²SCAN+rVV10", "program": "dft", "energy_above_hull_meV_per_atom": 71}, "notes_on_the_results": {"notes": ["By their coarse meshes of k-points, the list's energies can be several meV off.", "The polarisation is averaged over about 0.1 eV, and is negative since it favours the minority spin.", "This is the lowest state found from 15 collinear starts. The list's distances and energies, per Cr, are from rougher runs with fewer k-points, on the structure relaxed from parallel spins. With the two compared states relaxed and with the full k-points, the best other state of short period (spins opposed in none of the Cr–Cr pairs at 2.83 Å, none of other Cr–Cr at 4.00 Å and all of Cr–Cr at 8.09 Å) lies 37 meV per Cr higher. An order that turns over less often, as with two layers up and two down, or unevenly, as with one spin in four, lies closer to parallel spins, at +18.1 meV per Cr with the full k-points, but isn't counted as the best other state. The list leaves out further states, from +84 up."]}}